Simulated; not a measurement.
{"material": "amorphous SiO₂/largely crystalline HfO₂ with an oxide layer of 50% Ce and 50% Cs, at 3.6×10¹⁴ cations/cm²", "family": "thinner and thicker dipole layers between amorphous silica and largely crystalline hafnia", "design": {"dopant": "Ce", "codopant": "Cs", "share": 50, "cations": 4}, "added_cations_1e14_per_cm2": {"Ce": 1.81, "Cs": 1.81}, "method": "Learned potentials made this structure. NEP89 quenched the two films, and PET-MAD relaxed them, and then, with every mass set to 25 u, melted the middle of the stack at 5000 K, held it at 3200 K for 4.5 ps, cooled it to 1400 K in 9 ps and then to 100 K, and relaxed it. r²SCAN at 500 eV (PAW, Γ point, dipole correction) then relaxed it for up to 12 steps, towards 0.12 eV/Å. Atoms tagged 0 stayed where the potentials put them, and those tagged 2 moved as one body. The undoped stacks' and crystalline oxides' values were calculated beforehand in the DFT code, with the same PAW files. A threshold shift is the vacuum step of a blank, which is the same stack with a layer of HfO₂, less this stack's. The blank's layer has as many cations as this one. What HSE06 adds to the blank is taken from a blank with eight. No cell was tested for whether bonds still join the silica to the hafnia.", "check_against_measurements": "At this dose the method failed its check. With La, Al and Y, mean shifts from the blank were 0.165 V off, where predicting no shift gives 0.166, though the three came out in the measured order. From the stack with no layer, which wasn't the check's zero, they were 0.05 V off. The measured values were interpolated or scaled from other doses, and the other elements and quantities are unchecked at this one. No measured shift was compared for Ce. No measured shift was compared for Cs.", "limits": "There is no silicon channel, gate metal or fixed charge, and the layer was put at the interface by hand. The potentials have no explicit long-range electrostatics. PET-MAD's energies favour large dipoles more than r²SCAN's do, so it probably exaggerates differences between layers. The slab's free faces can set its gap. The melt's height is fixed by an assumed volume for each oxide, which the added thickness mostly repeats.", "note": "This is one small glass. Its step scatters from glass to glass by 0.6 to 1.2 V, depending on the layer, so only the mean of many is a prediction. A state's shares are as the DFT code divides it among the atoms, and another division would give other shares.", "zero_of_the_shifts": "The blank only adds HfO₂ to HfO₂, which should shift nothing, yet its vacuum step lies 0.21 ± 0.05 V from that of the stack with no layer, for an unknown cause. So the zero of these shifts is unsure by about that much, and those from the blank were mostly more negative than the measured ones.", "threshold_shift_of_all_cells_V": {"mean": -0.886, "standard_error": 0.075, "cells": 119, "mean_from_the_stack_with_no_layer": -0.658}, "r2SCAN": {"vacuum_step_hafnia_less_silica_eV": -0.964, "slab_gap_eV": 1.512, "highest_filled_state_shares": {"Si": 0.0, "O": 0.93, "Hf": 0.06, "Ce": 0.0, "Cs": 0.01}, "lowest_empty_state_shares": {"Si": 0.0, "O": 0.04, "Hf": 0.0, "Ce": 0.96, "Cs": 0.0}, "threshold_shift_V": 0.297, "largest_force_left_eV_per_angstrom": 0.117, "dopants": {"Ce": {"effective_coordination_number": 4.89, "oxygen_bond_angstrom": 2.226, "share_of_its_oxygens_on_Si": 0.64, "share_of_its_oxygens_on_Hf": 0.45}, "Cs": {"effective_coordination_number": 6.73, "oxygen_bond_angstrom": 3.143, "share_of_its_oxygens_on_Si": 0.33, "share_of_its_oxygens_on_Hf": 0.67}}, "Si_O_Si_bridges": 43, "oxygens_on_one_Si": 10, "O_O_bonds": 0}, "structure_from_the_learned_potentials": {"cell_angstrom": [10.5, 10.5, 28.0], "elements": "Si O Si O O O O O O Si O O Si O O O Si O O O Si O O O Si O O O O O Si O Si Si Si Si Si Si O O O O O Si Si O O O Si O O Si O Si Si O O Si O Si O O O O Si O O O O O Si O O O O Hf O O O O Hf O O Hf O Hf Hf O O O O O Hf O Hf O Hf O Hf Hf Hf O Hf O Hf O Hf O Hf O O Hf O O Hf O Hf O O O O O O Hf Hf Hf Hf O O O O Hf O O O O O O O O O Hf O O O O Ce O Cs O Cs O Ce", "tags": "110101100111101110000000111110101111000111001001001010011001101110010001122221121222121211112112111212122211222112112211121112211222222211112212111111111", "positions_angstrom": [[6.675, 1.652, 15.383], [5.827, 1.45, 16.808], [9.562, 9.841, 6.344], [1.297, 6.78, 11.563], [8.583, 8.67, 5.736], [8.19, 5.276, 15.383], [1.744, 1.656, 11.911], [3.155, 3.699, 7.899], [9.185, 4.072, 5.639], [4.622, 6.245, 10.727], [2.248, 0.339, 9.685], [7.796, 9.067, 13.901], [6.866, 8.047, 9.549], [2.905, 9.26, 7.632], [3.81, 8.85, 10.079], [5.564, 3.263, 9.573], [2.508, 9.31, 9.187], [1.441, 1.63, 7.335], [7.373, 2.01, 5.819], [2.531, 6.176, 7.349], [7.741, 3.559, 6.27], [5.068, 5.57, 7.629], [2.299, 7.861, 5.408], [6.284, 1.317, 8.09], [2.505, 0.383, 11.291], [1.4, 3.022, 9.664], [10.016, 8.556, 12.061], [4.149, 0.461, 11.433], [7.494, 0.5, 12.176], [8.574, 0.166, 7.361], [6.76, 10.125, 13.306], [7.752, 3.458, 7.926], [4.959, 9.628, 10.952], [6.886, 2.559, 8.969], [5.145, 3.517, 11.121], [7.6, 2.092, 11.839], [7.122, 0.737, 6.834], [2.515, 6.272, 5.731], [0.587, 4.054, 7.355], [1.891, 9.53, 11.955], [6.084, 2.659, 12.096], [3.481, 5.628, 9.749], [2.121, 0.061, 5.431], [1.067, 1.28, 5.766], [0.819, 5.646, 12.604], [4.037, 5.784, 5.254], [10.129, 0.573, 5.431], [1.203, 8.481, 9.694], [3.575, 5.255, 8.183], [0.416, 9.106, 6.856], [3.565, 3.292, 11.277], [7.108, 8.424, 6.435], [1.146, 4.187, 11.992], [5.492, 5.781, 6.068], [1.964, 9.177, 6.306], [6.27, 9.534, 10.007], [5.561, 9.165, 12.505], [1.657, 3.068, 8.071], [7.347, 8.009, 7.994], [1.966, 3.108, 11.171], [5.614, 7.056, 9.77], [6.373, 9.893, 6.276], [5.483, 5.064, 11.432], [7.957, 7.552, 10.612], [0.916, 8.329, 11.313], [0.985, 2.749, 5.057], [1.237, 5.369, 5.183], [7.858, 2.206, 10.224], [6.233, 7.219, 5.802], [6.572, 4.59, 5.742], [0.334, 4.105, 5.754], [3.992, 7.022, 11.986], [4.696, 8.532, 16.471], [2.39, 8.183, 21.123], [0.627, 3.249, 22.938], [4.139, 7.069, 21.409], [5.885, 5.662, 20.924], [1.804, 9.442, 17.574], [4.191, 1.831, 19.112], [7.643, 0.442, 22.875], [2.805, 8.262, 16.363], [4.135, 3.253, 22.936], [0.634, 0.44, 22.881], [4.133, 1.818, 21.411], [6.247, 6.593, 17.074], [0.639, 7.066, 21.416], [6.12, 5.466, 18.818], [7.631, 3.252, 22.934], [7.115, 7.169, 19.306], [6.346, 6.671, 13.924], [6.539, 3.258, 15.053], [2.874, 8.562, 14.453], [9.382, 4.402, 22.511], [4.382, 9.787, 18.901], [6.031, 0.761, 18.807], [2.378, 0.406, 20.926], [4.485, 7.553, 13.77], [2.533, 1.45, 17.055], [6.156, 5.312, 15.529], [2.381, 4.401, 22.511], [2.56, 0.317, 18.781], [5.883, 2.934, 21.116], [9.115, 3.426, 19.007], [4.132, 5.693, 22.877], [0.629, 1.816, 21.409], [4.146, 8.501, 22.938], [5.611, 8.27, 18.236], [0.891, 1.589, 19.172], [5.884, 4.403, 22.505], [7.639, 8.502, 22.936], [5.89, 8.186, 21.114], [2.456, 4.897, 15.458], [7.61, 1.958, 19.317], [9.382, 5.662, 20.93], [2.084, 5.735, 18.836], [8.254, 1.426, 15.328], [9.392, 9.654, 22.507], [9.393, 8.184, 21.122], [5.387, 4.262, 17.349], [0.817, 3.625, 15.553], [9.733, 5.698, 12.954], [0.644, 8.498, 22.943], [6.949, 9.7, 18.145], [4.171, 2.732, 16.945], [1.034, 2.809, 17.465], [7.634, 1.818, 21.405], [5.892, 9.651, 22.506], [7.882, 4.732, 18.557], [2.694, 4.084, 17.543], [5.887, 0.409, 20.924], [7.63, 5.694, 22.883], [7.639, 7.069, 21.41], [4.136, 0.442, 22.879], [2.38, 2.93, 21.126], [9.388, 0.408, 20.919], [2.376, 5.658, 20.928], [1.665, 5.832, 13.945], [0.525, 4.279, 18.839], [4.176, 6.689, 19.135], [2.063, 6.462, 16.852], [0.633, 5.691, 22.888], [2.391, 9.651, 22.511], [0.811, 7.027, 19.343], [9.381, 2.936, 21.118], [3.699, 3.362, 15.183], [5.974, 0.563, 14.37], [9.045, 3.507, 14.864], [4.178, 6.042, 15.066], [9.377, 8.152, 17.641], [8.682, 2.792, 12.787], [0.111, 0.054, 14.184], [9.534, 2.72, 17.235], [8.284, 7.275, 12.697]]}, "structure_after_r2SCAN": {"cell_angstrom": [10.5, 10.5, 28.0], "elements": "Si O Si O O O O O O Si O O Si O O O Si O O O Si O O O Si O O O O O Si O Si Si Si Si Si Si O O O O O Si Si O O O Si O O Si O Si Si O O Si O Si O O O O Si O O O O O Si O O O O Hf O O O O Hf O O Hf O Hf Hf O O O O O Hf O Hf O Hf O Hf Hf Hf O Hf O Hf O Hf O Hf O O Hf O O Hf O Hf O O O O O O Hf Hf Hf Hf O O O O Hf O O O O O O O O O Hf O O O O Ce O Cs O Cs O Ce", "tags": "110101100111101110000000111110101111000111001001001010011001101110010001122221121222121211112112111212122211222112112211121112211222222211112212111111111", "positions_angstrom": [[6.838, 1.653, 15.329], [6.016, 1.448, 16.762], [9.562, 9.841, 6.344], [1.352, 6.747, 11.53], [8.583, 8.67, 5.736], [8.34, 5.255, 15.367], [1.772, 1.618, 11.915], [3.155, 3.699, 7.899], [9.185, 4.072, 5.639], [4.65, 6.243, 10.755], [2.308, 0.328, 9.698], [7.886, 9.055, 13.894], [6.922, 8.033, 9.562], [2.905, 9.26, 7.632], [3.874, 8.831, 10.057], [5.592, 3.283, 9.57], [2.557, 9.3, 9.194], [1.441, 1.63, 7.335], [7.373, 2.01, 5.819], [2.531, 6.176, 7.349], [7.741, 3.559, 6.27], [5.068, 5.57, 7.629], [2.299, 7.861, 5.408], [6.284, 1.317, 8.09], [2.558, 0.353, 11.305], [1.396, 3.004, 9.661], [10.088, 8.524, 12.076], [4.196, 0.42, 11.461], [7.613, 0.494, 12.153], [8.574, 0.166, 7.361], [6.873, 10.122, 13.279], [7.752, 3.458, 7.926], [5.014, 9.599, 10.958], [6.895, 2.555, 8.963], [5.16, 3.485, 11.12], [7.653, 2.088, 11.802], [7.122, 0.737, 6.834], [2.515, 6.272, 5.731], [0.587, 4.054, 7.355], [1.954, 9.491, 11.956], [6.118, 2.607, 12.061], [3.513, 5.65, 9.75], [2.121, 0.061, 5.431], [1.067, 1.28, 5.766], [0.924, 5.622, 12.603], [4.037, 5.784, 5.254], [10.129, 0.573, 5.431], [1.248, 8.475, 9.692], [3.575, 5.255, 8.183], [0.416, 9.106, 6.856], [3.582, 3.236, 11.244], [7.108, 8.424, 6.435], [1.173, 4.148, 11.988], [5.492, 5.781, 6.068], [1.964, 9.177, 6.306], [6.324, 9.518, 10.011], [5.664, 9.167, 12.5], [1.657, 3.068, 8.071], [7.347, 8.009, 7.994], [1.983, 3.065, 11.163], [5.696, 7.018, 9.824], [6.373, 9.893, 6.276], [5.448, 5.028, 11.481], [8.05, 7.555, 10.589], [0.979, 8.3, 11.308], [0.985, 2.749, 5.057], [1.237, 5.369, 5.183], [7.888, 2.18, 10.187], [6.233, 7.219, 5.802], [6.572, 4.59, 5.742], [0.334, 4.105, 5.754], [4.079, 7.072, 12.011], [4.86, 8.45, 16.317], [2.548, 8.148, 21.058], [0.785, 3.214, 22.873], [4.297, 7.034, 21.344], [6.042, 5.628, 20.859], [1.902, 9.438, 17.528], [4.354, 1.782, 19.054], [7.801, 0.407, 22.81], [2.934, 8.251, 16.372], [4.293, 3.218, 22.871], [0.791, 0.405, 22.816], [4.29, 1.783, 21.346], [6.414, 6.55, 17.007], [0.797, 7.031, 21.351], [6.262, 5.439, 18.766], [7.788, 3.217, 22.869], [7.251, 7.14, 19.231], [6.493, 6.662, 13.874], [6.696, 3.248, 14.986], [2.923, 8.497, 14.459], [9.539, 4.367, 22.446], [4.524, 9.74, 18.755], [6.205, 0.711, 18.743], [2.535, 0.371, 20.861], [4.605, 7.563, 13.813], [2.679, 1.425, 17.003], [6.303, 5.272, 15.482], [2.538, 4.366, 22.446], [2.7, 0.296, 18.725], [6.04, 2.899, 21.051], [9.262, 3.384, 18.95], [4.289, 5.658, 22.812], [0.786, 1.781, 21.344], [4.303, 8.466, 22.873], [5.78, 8.234, 18.122], [1.045, 1.582, 19.114], [6.042, 4.368, 22.44], [7.796, 8.467, 22.871], [6.047, 8.151, 21.049], [2.628, 4.857, 15.408], [7.764, 1.917, 19.25], [9.54, 5.627, 20.865], [2.233, 5.703, 18.782], [8.416, 1.425, 15.254], [9.55, 9.619, 22.442], [9.55, 8.149, 21.058], [5.535, 4.239, 17.289], [0.974, 3.607, 15.488], [9.861, 5.695, 13.035], [0.801, 8.464, 22.878], [7.118, 9.66, 18.058], [4.328, 2.691, 16.908], [1.183, 2.791, 17.412], [7.792, 1.783, 21.34], [6.049, 9.616, 22.441], [8.024, 4.689, 18.52], [2.856, 4.051, 17.488], [6.044, 0.374, 20.859], [7.788, 5.659, 22.818], [7.796, 7.034, 21.345], [4.293, 0.407, 22.814], [2.538, 2.895, 21.061], [9.545, 0.374, 20.854], [2.533, 5.623, 20.863], [1.851, 5.797, 13.886], [0.672, 4.261, 18.769], [4.33, 6.661, 19.06], [2.223, 6.429, 16.787], [0.791, 5.656, 22.823], [2.548, 9.616, 22.446], [0.972, 7.004, 19.267], [9.539, 2.901, 21.053], [3.856, 3.306, 15.142], [6.098, 0.573, 14.337], [9.225, 3.511, 14.794], [4.351, 5.974, 14.998], [9.451, 7.782, 17.427], [8.724, 2.847, 12.713], [0.298, -0.008, 14.271], [9.688, 2.716, 17.164], [8.372, 7.26, 12.689]]}, "run_times": ["melt and quench of 2 cells with the learned potential PET-MAD, 64 runs (153 atoms): 3,071 to 5,132 s each on 4 vCPUs (AMD EPYC, Intel Xeon).", "r²SCAN relaxation, 125 runs (153 atoms): 310 to 4,930 s each on 16 vCPUs (AMD EPYC, Intel Xeon).", "HSE06 single point, 4 runs (153 atoms): 398 to 984 s each on 16 vCPUs (AMD EPYC, Intel Xeon).", "r²SCAN relaxation, with no result as it passed its time limit: 21,604 s on 16 vCPUs (AMD EPYC)."]}